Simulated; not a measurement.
{"formula": "Pt5Ga3", "space_group": "Cmmm", "property": "surface energy and work function", "of": {"face": "(1 1 0)", "terminations": ["half a plane of Ga, with Pt at 0.44 Å beneath it as cut", "half a plane of Ga, with 2 Pt at 1.17 Å beneath it as cut"]}, "method": {"name": "r²SCAN on a slab", "program": "our DFT code", "known_error": "In our r²SCAN tests, work functions were 0.2 eV too low on average and up to 0.7 (37 faces of 16 crystals), and five elements' mean surface energies within 21% of measurement; compounds' are untested."}, "notes": ["The surface stress is rough: in our test on one face of a metal, it went from 0.8 to 1.9 N/m with the mesh and the thickness.", "The cut leaves half of one plane on each side, and a face that ends in a whole plane can have very different values.", "The cut breaks 32.2 Pt–Ga (2.62 to 2.79 Å), 23.0 Pt–Pt (2.75 to 2.96 Å) and 4.6 Ga–Ga (3.03 Å) bonds per nm², for the two new faces together.", "The slab's two sides differ, so its energy and stress are their means, and any pair of numbers is in the order of the terminations.", "The slab is bare and stoichiometric. A learned potential (PET-OMat) chose its cut and starting positions, from which r²SCAN relaxed it, with its middle held. A reconstruction may have been missed, and no other thickness was tried.", "The values leave out spin–orbit coupling."], "caution": "Some of these results are doubtful; see the notes after them.", "structure": {"cell": {"a": 7.49, "b": 8.03, "c": 3.956}, "sites": [["Pt", "2a", 0, 0, 0], ["Pt", "4e", 0.25, 0.25, 0], ["Pt", "4h", 0.2933, 0, 0.5], ["Ga", "2b", 0.5, 0, 0], ["Ga", "4j", 0, 0.2136, 0.5]], "relaxed_in": "r²SCAN", "starting_structure": "a measured one from the Crystallography Open Database", "slab": {"atoms": 48, "thickness_A": 16.4, "surface_cell": {"a": 6.77, "b": 6.77, "gamma": 71.5}}}, "values": {"mean_surface_energy_J_per_m2": 1.21, "work_function_eV": [4.87, 4.62], "mean_tensile_surface_stress_averaged_over_directions_N_per_m": 1.7, "outer_atoms_move_out_from_slab_middle_A": [{"Ga": -0.31}, {"Ga": -0.06}]}, "ground_state": {"method": "r²SCAN", "program": "our DFT code", "energy_above_hull_meV_per_atom": 23, "magnetic_order": "none"}, "notes_on_the_results": {"notes": ["Relaxing moves Ga atoms by up to 1.4 Å, so the values are of a face that has rearranged, and may no longer end as it was cut.", "Another cut of this face gives 1.33 J/m², as the mean of its two sides.", "Another cut of this face gives 1.46 J/m².", "The remaining notes are on the crystal's structure and ground state.", "An estimate puts this formula's other structure higher. It rests on a stored DFT result in VASP's r²SCAN, shifted by a fit to the scale of our DFT code's r²SCAN. Only the shift depends on a structure that a learned potential relaxed."]}, "run_times": {"this_property": ["The learned potential PET-OMat, first guess at the structure, which DFT may not use (8 atoms): 8 s on 4 vCPUs (AMD EPYC).", "The learned potential PET-OMat, screening and relaxations of candidate slabs, 3 runs (at most 112 atoms): from 40 s (1 face) to 3.4 min (12 faces) on 16 vCPUs (AMD EPYC), summing to 5.0 min.", "Our DFT code, r²SCAN relaxation in a fixed cell, 6 runs (cell with vacuum): from 33 s (24 atoms, 50 k-points, 5 steps) to 87 s (48 atoms, 36 k-points, 5 steps) on 16 vCPUs (AMD EPYC), summing to 6.8 min.", "Our DFT code, r²SCAN single point, 12 runs: from 17 s (8 atoms, 1,904 k-points) to 1.7 min (48 atoms, 64 k-points, cell with vacuum) on 16 vCPUs (AMD EPYC), summing to 9.8 min.", "Together these used 5.8 vCPU-hours.", "These runs were for 6 cuts of its faces together."]}}